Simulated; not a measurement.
{"formula": "Zr4RuCu", "space_group": "Cmmm", "property": "relaxed structure and formation energy", "method": {"name": "r²SCAN", "program": "dft", "known_error": "On alloys and other crystals with few anions or none in our tests, it missed measured formation enthalpies by 0.05 eV per atom and volumes by 1.5% on average. Its competing phases and elements may have used any of our builds. Put on one zero, their energies agreed within 0.13 meV per atom in nine of ten, but about one magnetic run in fifty ended in another state."}, "notes": ["A learned potential took the relaxation's first steps, and DFT finished it. No distortion of lower symmetry was looked for, except any that an order of spins or orbitals brings, so the crystal may be unstable against one.", "The hull is built from a list of measured and predicted phases of these elements, in the same method. Most of those were relaxed by a learned potential and then loosely by DFT, which in a few left the potential's cell as it was.", "In our tests the cohesive energies of 22 transition metals missed by 0.4 eV per atom on average, and a compound carries its elements' errors in proportion.", "The states at the Fermi level are averaged over about 0.1 eV.", "A label such as Zr1 counts that element's sites, in the structure's order.", "The formation energy is relative to ω-Zr (lower in r²SCAN than its usual form), hcp Ru and fcc Cu.", "Our list of phases has no other structure of this formula, so none was compared."], "values": {"formation_energy_eV_per_atom": -0.28, "energy_above_hull_meV_per_atom": 23, "cohesive_energy_eV_per_atom": 5.77, "band_gap_eV": 0.0, "states_at_fermi_level_per_eV_per_atom": 0.57, "unenhanced_sommerfeld_coefficient_mJ_per_K2_per_mol_of_atoms": 1.35, "density_g_per_cm3": 7.64, "volume_Å3_per_atom": 19.17, "magnetic_order": "none", "dimensions_of_bonding": 3, "is_polar": false, "nearest_neighbours_Å": {"Zr–Cu": 2.83, "Zr–Ru": 2.83}, "neighbours": {"Zr1": "2 Cu at 2.83 Å, 2 Ru at 2.84 Å and 9 Zr (4 at 3.12, 4 at 3.27 and 1 at 3.30 Å)", "Zr2": "2 Ru at 2.83 Å, 2 Cu at 2.83 Å and 9 Zr (2 at 3.12, 2 at 3.14 and 5 at 3.27 Å)", "Ru": "8 Zr (4 at 2.83 and 4 at 2.84 Å) and 4 Cu at 3.27 Å", "Cu": "8 Zr at 2.83 Å and 4 Ru at 3.27 Å"}, "lowest_mixture_of_other_formulas": [{"formula": "Zr2Cu", "space_group": "I4/mmm", "share_of_atoms": 0.5, "formation_energy_eV_per_atom": -0.128, "structure_is_from": "the Materials Project"}, {"formula": "ZrRu", "space_group": "Pm-3m", "share_of_atoms": 0.333, "formation_energy_eV_per_atom": -0.72, "structure_is_from": "the Materials Project"}, {"formula": "Zr", "share_of_atoms": 0.167}], "energy_above_that_mixture_meV_per_atom": 23}, "structure": {"cell": {"a": 4.634, "b": 10.764, "c": 4.612}, "sites": [["Zr", "4i", 0, 0.3469, 0], ["Zr", "4j", 0, 0.1517, 0.5], ["Ru", "2a", 0, 0, 0], ["Cu", "2c", 0.5, 0, 0.5]], "relaxed_in": "r²SCAN", "before_relaxation": {"source": "a calculated one from the Open Quantum Materials Database", "space_group": "Cmmm", "cell": {"a": 4.649, "b": 10.769, "c": 4.637}, "sites": [["Zr", "4i", 0, 0.3469, 0], ["Zr", "4j", 0, 0.1522, 0.5], ["Ru", "2a", 0, 0, 0], ["Cu", "2c", 0.5, 0, 0.5]]}}, "notes_on_the_results": {"notes": ["No lower state came from starting with parallel or opposed spins."]}, "run_times": {"relaxation_and_ground_state": ["The learned potential PET-MAD, first guess at the structure, which DFT may not use (6 atoms): 13 s on 4 vCPUs (AMD EPYC).", "r²SCAN single point, 8 runs: from 8 s (6 atoms, 288 k-points, light settings) to 27 s (12 atoms, 144 k-points, spin-polarised, light settings) on 4 vCPUs, summing to 2.3 min.", "r²SCAN single point, 2 runs (12 atoms, 144 k-points, spin-polarised, light settings): 9 to 10 s each on 16 vCPUs (AMD EPYC).", "r²SCAN relaxation (6 atoms, 320 k-points, 5 steps): 20 s on 4 vCPUs (AMD EPYC).", "r²SCAN relaxation (6 atoms, 864 k-points, 4 steps): 13 s on 16 vCPUs (AMD EPYC).", "r²SCAN single point with band energies (6 atoms, 420 k-points, bands at 302 k-points): 10 s on 16 vCPUs (AMD EPYC).", "Together these used 23 vCPU-minutes."]}}